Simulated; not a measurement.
{"formula": "Cs6AgCl5", "space_group": "C2/m", "property": "electric field gradients and quadrupole couplings", "method": {"name": "r²SCAN+rVV10", "program": "dft", "known_error": "In our tests on 74 crystals, 83 quadrupole couplings of various elements lay typically 10% from the measured ones, and within 25% four times in five, though small ones can be far off."}, "notes": ["The gradients are for atoms at rest. Vzz is the tensor's principal value of largest size. A coupling is the size of eQVzz/h, for the isotope's tabulated quadrupole moment Q (Stone, IAEA, INDC(NDS)-0833, 2021). A site's number counts its element's sites in the structure's order.", "The remaining notes are on the crystal's structure and ground state.", "r²SCAN+rVV10 puts Cu's and Ag's filled d levels too high, so such a compound's gap is typically 1 to 2 eV too narrow, and can close."], "caution": "Some of these results are doubtful; see the notes after them.", "structure": {"cell": {"a": 8.575, "b": 14.856, "c": 8.573, "beta": 109.52}, "sites": [["Cs", "4i", 0.2607, 0, 0.7448], ["Cs", "8j", 0.241, 0.327, 0.7432], ["Ag", "2a", 0, 0, 0], ["Cl", "2d", 0, 0.5, 0.5], ["Cl", "4g", 0, 0.3322, 0], ["Cl", "4h", 0, 0.1621, 0.5]], "relaxed_in": "r²SCAN+rVV10", "starting_structure": "a calculated one from the Alexandria database"}, "values": {"sites": {"Cs1": {"Vzz_1e21_V_per_m2": -0.86, "asymmetry": 0.19, "isotope": "133Cs", "quadrupole_coupling_size_MHz": 0.071, "highest_NQR_line_MHz": 0.015}, "Cs2": {"Vzz_1e21_V_per_m2": -0.84, "asymmetry": 0.75, "isotope": "133Cs", "quadrupole_coupling_size_MHz": 0.07, "highest_NQR_line_MHz": 0.014}, "Ag": {"Vzz_1e21_V_per_m2": -0.126, "asymmetry": 0.05}, "Cl1": {"Vzz_1e21_V_per_m2": 0.55, "asymmetry": 0.94, "Vzz_axis": "along b", "isotope": "35Cl", "quadrupole_coupling_size_MHz": 1.09, "highest_NQR_line_MHz": 0.62}, "Cl2": {"Vzz_1e21_V_per_m2": 0.25, "asymmetry": 0.16, "Vzz_axis": "at 58° to its shortest bond (to Cs)", "isotope": "35Cl", "quadrupole_coupling_size_MHz": 0.489, "highest_NQR_line_MHz": 0.246}, "Cl3": {"Vzz_1e21_V_per_m2": 0.35, "asymmetry": 0.02, "Vzz_axis": "at 75° to its shortest bond (to Cs)", "isotope": "35Cl", "quadrupole_coupling_size_MHz": 0.694, "highest_NQR_line_MHz": 0.347}}}, "ground_state": {"method": "r²SCAN+rVV10", "program": "dft", "energy_above_hull_meV_per_atom": 80, "magnetic_order": "none"}, "notes_on_the_results": {"notes": ["By Löwdin's projections, Cl1's p orbital along the axis of Vzz holds 1.83 electrons, and the two across it 1.83 each on average; Cl2's p orbital along the axis of Vzz holds 1.83 electrons, and the two across it 1.84 each on average; Cl3's p orbital along the axis of Vzz holds 1.83 electrons, and the two across it 1.83 each on average. These counts move charge from anions to cations, so they compare only between sites with like neighbours, and to about 0.03 electron. In our tests an imbalance of under 0.2 electron followed the gradient poorly.", "Where the asymmetry is near 1, Vzz's sign and axis say little."]}, "run_times": {"this_property": ["r²SCAN+rVV10 single point with electric field gradients (12 atoms, 100 k-points): 20 s on 16 vCPUs (Intel Xeon).", "r²SCAN+rVV10 single point (12 atoms, 100 k-points): 20 s on 16 vCPUs (Intel Xeon).", "Together these used 11 vCPU-minutes."]}}